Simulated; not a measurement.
{"formula": "Zr3NiGe3", "space_group": "C2/m", "property": "optical response and colour of a metal", "method": {"name": "r²SCAN", "program": "dft", "known_error": "In our tests on 21 metals, its reflectance near 633 nm missed the measured one by 4 percentage points in the median, but by 19 to 28 in copper, TiN and AuAl₂, and in an earlier test by 38 in VN."}, "notes": ["The spectrum is that of independent particles, without local fields or spin–orbit coupling. The free electrons' damping isn't calculated, but taken as 0.1 eV. The transitions between bands are smeared by 0.1 eV, and their lifetimes, which would smooth peaks and dips, are left out.", "A reflectance is a flat surface's at normal incidence, and the colour is that of its mirror reflection in daylight. They and ε are means over polarisations. The film is free-standing and has that mean ε, and the sunlight is AM1.5G. The sphere is far smaller than the wavelength, and a value for a range is a mean over photon energy.", "The lowest plasmon is taken as the first energy at which ε₁ rises through zero with an ε₂ under 2, or under 5 if that zero is sharp. The strongest peak of energy loss can lie far higher. Over 8 eV ε₁ often grazes zero, so the plasmon can be many eV wide, and another zero could have counted. Its energy hasn't been tested against measurement."], "structure": {"cell": {"a": 9.988, "b": 3.919, "c": 13.244, "beta": 109.87}, "sites": [["Zr", "4i", 0.0212, 0, 0.3799], ["Zr", "4i", 0.1027, 0, 0.9198], ["Zr", "4i", 0.243, 0, 0.229], ["Ni", "4i", 0.2635, 0, 0.6093], ["Ge", "4i", 0.3566, 0, 0.458], ["Ge", "4i", 0.3769, 0, 0.9245], ["Ge", "4i", 0.4749, 0, 0.7639]], "relaxed_in": "r²SCAN", "starting_structure": "a calculated one from the Alexandria database"}, "values": {"unscreened_plasma_energy_of_free_electrons_eV": 2.24, "least_unscreened_plasma_energy_over_polarisations_eV": 2.01, "polarisation_of_plasmon_and_onset": "in the direction in which the crystal conducts best", "lowest_plasmon_eV": 17.69, "interband_onset_eV": null, "reflectance_percent": {"450 nm": 45, "550 nm": 48, "633 nm": 49, "650 nm": 50}, "permittivity_at_633_nm": {"ε1": 4.4, "ε2": 19}, "interband_ε2": {"0.5 eV": 59, "0.75 eV": 44, "1 eV": 34, "1.25 eV": 26, "1.5 eV": 25, "2 eV": 18, "3 eV": 15, "5 eV": 12}, "colour_CIELAB": {"L*": 75, "a*": 1, "b*": 3, "C*": 3}, "sunlight_absorbed_by_an_opaque_piece_percent": 47, "daylight_through_a_10_nm_film_percent": 26, "width_of_hyperbolic_range_eV": 0.0, "absorption_of_a_small_sphere_in_water_um2_per_um3": {"400 to 700 nm": 13, "700 to 1350 nm": 5.1}, "mean_interband_ε2_from_800_to_2500_nm": 35}, "ground_state": {"method": "r²SCAN", "program": "dft", "energy_above_hull_meV_per_atom": 10, "magnetic_order": "none"}, "notes_on_the_results": {"notes": ["The free electrons' plasma energy is 2.24 eV (2.4 at 10° from a, 2.3 at 30° from c and 2.0 along b). The plasmon is given for light polarised in the direction in which the crystal conducts best. That polarisation's ε₁ first rises through zero at 0.30 eV, but with an ε₂ of 79 that is too damped to count as a plasmon. The lowest zero that is sharp, or has little loss, is the plasmon at 17.69 eV.", "For light polarised in the direction in which the crystal conducts best, the ε₂ of the transitions between bands is already over 1 at 0.3 eV, the lowest energy that is looked at, so no onset is given. A clear window, in which it stays under 1 just above the plasmon, is looked for only where the plasmon lies under 5 eV.", "At 633 nm, depending on the polarisation, the reflectance runs from 47 to 51%, a contrast of 4 points.", "The absorption of a small sphere of it in water has no strong, clear peak between 0.5 and 5 eV, but rises to 39 μm² per μm³ by 5 eV. The sphere's plasmon needs ε₁ near −3.5 and a small ε₂.", "From 0.43 eV to 1.21 eV, ε₁ is negative for one polarisation and positive for another, and that is the widest of several such stretches. But to count as hyperbolic it has to be larger in size than ε₂ in both, and no such range is 0.05 eV wide. Within that stretch it comes nearest at 0.56 eV, where ε is −18 + 70i at 31° from c and 17 + 41i along b."]}, "run_times": {"this_property": ["r²SCAN single point with independent-particle optics (14 atoms, 288 k-points, 144-point k-mesh for the optics, 209 bands, k·p interpolation between the k-points): 72 s on 16 vCPUs (AMD EPYC)."]}}